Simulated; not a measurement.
{"material": "P6₃/mmc Co(10-10) on Pm-3m YB₆(110)", "family": "joints between two conductors", "design": {"substrate": "YB6", "film": "Co", "fit": 1}, "method": "One abrupt interface between two stoichiometric slabs in vacuum, at 0 K, with the film strained to the substrate. Each crystal was relaxed beforehand in r²SCAN+rVV10 in VASP. The learned potential PET-MAD ranked its faces and endings, and with D3 chose the arrangement, and but for a ferromagnet set the film's thinning and inner displacements and each slab's far face, which DFT holds as they are. r²SCAN+rVV10 in our DFT code (PAW, 480 eV, dipole correction) relaxed up to 6 Å on each side of the interface, and the same atoms of each slab alone, for up to three pairs of endings. The values are those of the pair with the highest work of separation less what its two cuts cost in the potential.", "check_against_measurements": {"summary": "The works were compared with published values for 30 pairs. The 6 pairs of solid elements, whose values rest on estimated surface energies, were 0.27 J/m² off (root mean square), but the 24 of a metal on a carbide, nitride or boride, mostly measured as liquid drops and then raised by 28% (the median by which the solid metals' calculated surface energies exceed their liquids' measured surface tensions), were 1.3 J/m² too high on average, and their differences hardly beat predicting none (1.15 against 1.26 J/m²). The work functions of 41 faces, nearly all of elements, were 0.31 eV off, and 0.11 eV too low on average. Works between other compounds, and the distance, are unchecked. About a fifth of the library was added after this comparison: most of its magnets, ordered alloys and semimetals, every crystal of over 24 atoms, and those with Pr, Nd or a noble gas.", "properties": {"work of separation": {"bar": "missed, with an error in a change of 1.18 J/m², against a bar of 0.45 and 1.44 for predicting no change", "least_change_taken_as_resolved": "1.45 J/m²"}, "contact potential": {"bar": "missed, with an error in a change of 0.41 eV, against a bar of 0.30 and 0.82 for predicting no change", "least_change_taken_as_resolved": "0.45 eV"}}}, "known_limit": "Where a line on other endings gives only their values, their warnings weren't printed. Such an ending may have a field, charge in its bands, next to no gap or rearranged atoms, as about half of those in a test of junctions did.", "warnings": ["Nothing tests whether the two crystals would react, or whether this interface could be grown. Other faces, endings or oxygen contents can give very different values."], "substrate": {"formula": "YB6", "space_group": "Pm-3m", "lattice_lengths_A": [4.086, 4.086, 4.086], "face": "(110)", "cells_in_the_ending": 1, "outer_planes_before_relaxing": "YB₂, B₂ at 0.9 Å, B₂ at 2.0 Å, YB₂ at 2.9 Å", "bare_work_function_eV": 3.65}, "film": {"formula": "Co", "space_group": "P6_3/mmc", "lattice_lengths_A": [2.466, 2.466, 4.003], "face": "(10-10)", "cells_in_the_ending": 1, "outer_planes_before_relaxing": "Co, Co at 0.7 Å, Co at 2.1 Å, Co at 2.8 Å", "bare_work_function_eV": 4.82}, "fit": "7 cells of Co(10-10) on 3 of YB₆(110), with [0001] along [001], in 70.8 Å² and 168 atoms; the film is strained by +2.1% and +0.4% in the plane and −1.4% along its normal", "values": {"work_of_separation_J_per_m2": 3.85, "shortest_distance_across_A": 2.06, "contact_potential_eV": 1.17}, "standard_errors": {"work_of_separation_J_per_m2": 0.05, "contact_potential_eV": 0.93, "shortest_distance_across_A": 0.05}, "definitions": {"work_of_separation_J_per_m2": "The energy to part the interface into two relaxed slabs, with the film still strained.", "shortest_distance_across_A": "The shortest distance between an atom of the substrate and one of the film.", "contact_potential_eV": "The film's work function less the substrate's, on the bare faces that join.", "standard_errors": "Rough allowances for tied endings, a field in a slab or charge in r²SCAN's bands. They aren't statistical, and leave out the method's own error."}, "search": ["the learned potential PET-MAD, with D3's dispersion, relaxed 32 placings of 2 pairs of endings, and has a work of separation of 4.52 J/m² for this one", "YB₆ ends, before relaxing and in one cell of its face, in YB₂, B₂ at 0.9 Å, B₂ at 2.0 Å, YB₂ at 2.9 Å", "Co ends, before relaxing and in one cell of its face, in Co, Co at 0.7 Å, Co at 2.1 Å, Co at 2.8 Å", "the potential has no spin, and was given Ni in place of Co", "in the search, ferromagnetic Co kept its bulk's structure throughout"], "other_endings": ["in the same DFT with YB₆ ending in B₂, B₂ at 1.1 Å, YB₂ at 2.0 Å, B₂ at 2.9 Å, which ranks 0.09 J/m² behind: contact potential −0.69 eV and work of separation 3.76 J/m²", "another pair of endings ties with the first, in this ranking or in the potential's alone, so its values could have come first"], "bonding": "shortest distance across 2.06 Å (Co–B, the film's atom first); contacts within 1.17 times their covalent radii and 0.7 Å of both atoms' shortest: Co–B 33.9 per nm² at 2.06–2.28 Å, Co–Y 8.5 per nm² at 2.70–2.95 Å", "structure": {"cell_A": [[4.086, 0.0, 0.0], [0.0, 17.335, 0.0], [0.0, 0.0, 38.4]], "symbols": "B B B B Y B B B B B B Y B B B B B B Y B B B B B B Y B B B B B B Y B B B B B B Y B B B B B B Y B B B B B B Y B B B B B B Y B B B B B B Y B B B B B B Y B B B B B B Y B B Co Co Co Co Co Co Co Co Co Co Co Co Co Co Co Co Co Co Co Co Co Co Co Co Co Co Co Co Co Co Co Co Co Co Co Co Co Co Co Co Co Co Co Co Co Co Co Co Co Co Co Co Co Co Co Co Co Co Co Co Co Co Co Co Co Co Co Co Co Co Co Co Co Co Co Co Co Co Co Co Co Co Co Co", "substrate_atoms": 84, "positions_from_the_learned_potential_A": [[2.04, 2.16, 7.68], [2.04, 3.62, 7.68], [2.04, 0.84, 8.57], [2.04, 4.93, 8.56], [4.08, 2.9, 9.28], [3.27, 17.33, 9.48], [0.82, 17.33, 9.48], [2.04, 4.92, 10.35], [2.04, 0.86, 10.35], [2.04, 3.76, 11.49], [2.04, 2.02, 11.48], [0.0, 0.02, 12.16], [3.27, 2.89, 12.35], [0.82, 2.89, 12.35], [2.04, 2.02, 13.21], [2.04, 3.75, 13.24], [2.05, 0.82, 14.32], [2.05, 4.9, 14.44], [0.01, 2.83, 15.6], [3.27, 17.28, 15.16], [0.82, 17.28, 15.16], [2.05, 4.86, 16.21], [2.05, 0.81, 16.04], [2.05, 3.63, 17.42], [2.05, 1.83, 17.3], [0.01, 17.24, 17.74], [3.29, 2.58, 18.19], [0.81, 2.58, 18.19], [2.04, 7.94, 7.68], [2.04, 9.4, 7.68], [2.04, 6.62, 8.57], [2.04, 10.71, 8.56], [4.08, 8.68, 9.28], [3.27, 5.78, 9.48], [0.82, 5.78, 9.48], [2.04, 10.69, 10.35], [2.04, 6.64, 10.35], [2.04, 9.53, 11.49], [2.04, 7.8, 11.48], [0.0, 5.8, 12.16], [3.27, 8.67, 12.35], [0.82, 8.67, 12.35], [2.04, 7.8, 13.24], [2.04, 9.54, 13.21], [2.05, 6.66, 14.44], [2.05, 10.73, 14.32], [0.0, 8.74, 15.61], [3.27, 5.78, 15.29], [0.83, 5.78, 15.3], [2.05, 10.76, 16.04], [2.05, 6.71, 16.21], [2.05, 9.74, 17.31], [2.05, 7.94, 17.43], [0.0, 5.76, 17.83], [3.29, 8.98, 18.19], [0.81, 8.99, 18.19], [2.04, 13.71, 7.68], [2.04, 15.18, 7.68], [2.04, 12.4, 8.57], [2.04, 16.49, 8.56], [4.08, 14.46, 9.28], [3.27, 11.56, 9.48], [0.82, 11.56, 9.48], [2.04, 16.47, 10.35], [2.04, 12.42, 10.35], [2.04, 15.31, 11.49], [2.04, 13.58, 11.48], [0.0, 11.58, 12.16], [3.27, 14.45, 12.35], [0.82, 14.45, 12.35], [2.04, 13.59, 13.19], [2.04, 15.3, 13.19], [2.05, 12.47, 14.33], [2.05, 16.42, 14.33], [0.01, 14.46, 15.5], [3.27, 11.62, 15.16], [0.82, 11.62, 15.16], [2.05, 16.39, 16.07], [2.05, 12.51, 16.06], [2.05, 15.33, 17.35], [2.05, 13.57, 17.35], [0.01, 11.66, 17.74], [3.25, 14.45, 18.28], [0.85, 14.45, 18.28], [0.01, 8.26, 30.72], [2.05, 7.02, 30.02], [0.01, 9.5, 28.62], [2.05, 8.26, 27.91], [0.01, 8.26, 26.51], [2.05, 7.02, 25.81], [0.01, 9.5, 24.4], [2.05, 8.26, 23.7], [0.01, 8.26, 22.3], [2.05, 7.02, 21.59], [0.01, 9.5, 20.19], [2.05, 8.26, 19.49], [0.01, 10.73, 30.72], [2.05, 9.5, 30.02], [0.01, 11.97, 28.62], [2.05, 10.73, 27.91], [0.01, 10.73, 26.51], [2.05, 9.5, 25.81], [0.01, 11.97, 24.4], [2.05, 10.73, 23.7], [0.01, 10.73, 22.3], [2.05, 9.5, 21.59], [0.01, 11.97, 20.19], [2.05, 10.73, 19.49], [0.01, 13.21, 30.72], [2.05, 11.97, 30.02], [0.01, 14.45, 28.62], [2.05, 13.21, 27.91], [0.01, 13.21, 26.51], [2.05, 11.97, 25.81], [0.01, 14.45, 24.4], [2.05, 13.21, 23.7], [0.01, 13.21, 22.3], [2.05, 11.97, 21.59], [0.01, 14.45, 20.19], [2.05, 13.21, 19.49], [0.01, 15.69, 30.72], [2.05, 14.45, 30.02], [0.01, 16.92, 28.62], [2.05, 15.69, 27.91], [0.01, 15.69, 26.51], [2.05, 14.45, 25.81], [0.01, 16.92, 24.4], [2.05, 15.69, 23.7], [0.01, 15.69, 22.3], [2.05, 14.45, 21.59], [0.01, 16.92, 20.19], [2.05, 15.69, 19.49], [0.01, 0.83, 30.72], [2.05, 16.92, 30.02], [0.01, 2.07, 28.62], [2.05, 0.83, 27.91], [0.01, 0.83, 26.51], [2.05, 16.92, 25.81], [0.01, 2.07, 24.4], [2.05, 0.83, 23.7], [0.01, 0.83, 22.3], [2.05, 16.92, 21.59], [0.01, 2.07, 20.19], [2.05, 0.83, 19.49], [0.01, 3.3, 30.72], [2.05, 2.07, 30.02], [0.01, 4.54, 28.62], [2.05, 3.3, 27.91], [0.01, 3.3, 26.51], [2.05, 2.07, 25.81], [0.01, 4.54, 24.4], [2.05, 3.3, 23.7], [0.01, 3.3, 22.3], [2.05, 2.07, 21.59], [0.01, 4.54, 20.19], [2.05, 3.3, 19.49], [0.01, 5.78, 30.72], [2.05, 4.54, 30.02], [0.01, 7.02, 28.62], [2.05, 5.78, 27.91], [0.01, 5.78, 26.51], [2.05, 4.54, 25.81], [0.01, 7.02, 24.4], [2.05, 5.78, 23.7], [0.01, 5.78, 22.3], [2.05, 4.54, 21.59], [0.01, 7.02, 20.19], [2.05, 5.78, 19.49]], "relaxed_positions_A": [[2.04, 2.16, 7.68], [2.04, 3.62, 7.68], [2.04, 0.84, 8.57], [2.04, 4.93, 8.56], [4.08, 2.9, 9.28], [3.27, 17.33, 9.48], [0.82, 17.33, 9.48], [2.04, 4.92, 10.35], [2.04, 0.86, 10.35], [2.04, 3.76, 11.49], [2.04, 2.02, 11.48], [0.0, 0.02, 12.16], [3.27, 2.89, 12.35], [0.82, 2.89, 12.35], [2.04, 2.03, 13.21], [2.04, 3.77, 13.25], [2.04, 0.84, 14.31], [2.04, 4.9, 14.47], [0.0, 2.88, 15.56], [3.27, 17.3, 15.16], [0.82, 17.3, 15.16], [2.05, 4.85, 16.25], [2.05, 0.84, 16.04], [2.05, 3.64, 17.48], [2.05, 1.83, 17.34], [0.0, 17.22, 17.7], [3.26, 2.6, 18.26], [0.83, 2.6, 18.26], [2.04, 7.94, 7.68], [2.04, 9.4, 7.68], [2.04, 6.62, 8.57], [2.04, 10.71, 8.56], [4.08, 8.68, 9.28], [3.27, 5.78, 9.48], [0.82, 5.78, 9.48], [2.04, 10.69, 10.35], [2.04, 6.64, 10.35], [2.04, 9.53, 11.49], [2.04, 7.8, 11.48], [0.0, 5.8, 12.16], [3.27, 8.67, 12.35], [0.82, 8.67, 12.35], [2.04, 7.79, 13.25], [2.04, 9.53, 13.21], [2.04, 6.66, 14.47], [2.04, 10.71, 14.31], [0.0, 8.68, 15.57], [3.27, 5.78, 15.35], [0.82, 5.78, 15.35], [2.05, 10.72, 16.04], [2.05, 6.71, 16.26], [2.05, 9.73, 17.34], [2.05, 7.92, 17.49], [0.0, 5.77, 17.91], [3.26, 8.96, 18.26], [0.83, 8.96, 18.26], [2.04, 13.71, 7.68], [2.04, 15.18, 7.68], [2.04, 12.4, 8.57], [2.04, 16.49, 8.56], [4.08, 14.46, 9.28], [3.27, 11.56, 9.48], [0.82, 11.56, 9.48], [2.04, 16.47, 10.35], [2.04, 12.42, 10.35], [2.04, 15.31, 11.49], [2.04, 13.58, 11.48], [0.0, 11.58, 12.16], [3.27, 14.45, 12.35], [0.82, 14.45, 12.35], [2.04, 13.58, 13.19], [2.04, 15.31, 13.19], [2.04, 12.44, 14.31], [2.04, 16.45, 14.31], [0.0, 14.45, 15.3], [3.27, 11.59, 15.16], [0.82, 11.59, 15.16], [2.05, 16.4, 16.04], [2.05, 12.5, 16.04], [2.05, 15.34, 17.33], [2.05, 13.55, 17.33], [0.0, 11.68, 17.7], [3.25, 14.45, 18.19], [0.84, 14.45, 18.19], [0.0, 8.26, 30.88], [2.05, 7.02, 30.18], [0.0, 9.5, 28.78], [2.05, 8.26, 28.07], [0.0, 8.26, 26.67], [2.05, 7.02, 25.97], [0.0, 9.54, 24.57], [2.05, 8.32, 23.9], [0.0, 8.33, 22.46], [2.05, 7.05, 21.93], [0.0, 9.46, 20.21], [2.05, 7.97, 19.6], [0.0, 10.73, 30.88], [2.05, 9.5, 30.18], [0.0, 11.97, 28.78], [2.05, 10.73, 28.07], [0.0, 10.73, 26.67], [2.05, 9.5, 25.97], [0.0, 12.0, 24.53], [2.05, 10.77, 23.8], [0.0, 10.73, 22.41], [2.05, 9.48, 21.65], [0.0, 11.95, 20.39], [2.05, 10.49, 19.43], [0.0, 13.21, 30.88], [2.05, 11.97, 30.18], [0.0, 14.45, 28.78], [2.05, 13.21, 28.07], [0.0, 13.21, 26.67], [2.05, 11.97, 25.97], [0.0, 14.45, 24.55], [2.05, 13.22, 23.77], [0.0, 13.24, 22.38], [2.05, 11.93, 21.58], [0.0, 14.45, 20.16], [2.05, 13.16, 19.45], [0.0, 15.69, 30.88], [2.05, 14.45, 30.18], [0.0, 16.93, 28.78], [2.05, 15.69, 28.07], [0.0, 15.69, 26.67], [2.05, 14.45, 25.97], [0.0, 16.9, 24.53], [2.05, 15.68, 23.77], [0.0, 15.66, 22.38], [2.05, 14.45, 21.58], [0.0, 16.95, 20.39], [2.05, 15.74, 19.45], [0.0, 0.83, 30.88], [2.05, 16.93, 30.18], [0.0, 2.07, 28.78], [2.05, 0.83, 28.07], [0.0, 0.83, 26.67], [2.05, 16.93, 25.97], [0.0, 2.02, 24.57], [2.05, 0.8, 23.8], [0.0, 0.84, 22.41], [2.05, 16.97, 21.57], [0.0, 2.11, 20.21], [2.05, 1.07, 19.43], [0.0, 3.31, 30.88], [2.05, 2.07, 30.18], [0.0, 4.54, 28.78], [2.05, 3.31, 28.07], [0.0, 3.31, 26.67], [2.05, 2.07, 25.97], [0.0, 4.51, 24.56], [2.05, 3.24, 23.9], [0.0, 3.24, 22.46], [2.05, 2.08, 21.65], [0.0, 4.53, 20.51], [2.05, 3.59, 19.6], [0.0, 5.78, 30.88], [2.05, 4.54, 30.18], [0.0, 7.02, 28.78], [2.05, 5.78, 28.07], [0.0, 5.78, 26.67], [2.05, 4.54, 25.97], [0.0, 7.05, 24.56], [2.05, 5.78, 23.95], [0.0, 5.78, 22.5], [2.05, 4.51, 21.93], [0.0, 7.03, 20.51], [2.05, 5.78, 20.04]], "largest_force_eV_per_A": 0.067}, "run_times": ["structure search with the learned potential PET-MAD and D3 (168 atoms): 273 s on 16 vCPUs (AMD EPYC).", "r²SCAN+rVV10 relaxation of a slab in our DFT code, 6 runs (84 to 168 atoms): 99 to 4,149 s each on 16 vCPUs (AMD EPYC).", "r²SCAN+rVV10 single point of a slab in our DFT code, 2 runs (168 atoms): 670 to 760 s each on 60 vCPUs (AMD EPYC).", "r²SCAN+rVV10 single point of a slab in our DFT code, 3 runs (84 atoms): 29 to 71 s each on 16 vCPUs (AMD EPYC)."]}